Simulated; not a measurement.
{"formula": "Ba5Sb4", "space_group": "Cmce", "property": "self-trapping of a carrier as a small polaron", "of": {"carrier": "hole"}, "method": {"name": "r²SCAN+rVV10 supercell at one k-point, searched from several distortions in PBEsol, with the carrier's self-interaction avoided by taking its energy from an orbital of the distorted, neutral cell and its forces from a run with a twentieth of it, and corrected for the cell's size", "program": "VASP 6.6.1, with our DFT code for the permittivities, and pydefect 0.10.1 for the correction", "known_error": "In 34 cases in oxides and halides, of which only three were free holes, it agreed with measurement on whether a carrier traps itself."}, "notes": ["The values leave out spin–orbit coupling."], "caution": "Some of these results are doubtful; see the notes after them.", "structure": {"cell": {"a": 17.788, "b": 9.055, "c": 9.102}, "sites": [["Ba", "4a", 0, 0, 0], ["Ba", "16g", 0.1462, 0.1697, 0.3342], ["Sb", "8d", 0.1987, 0, 0], ["Sb", "8f", 0, 0.1129, 0.6127]], "relaxed_in": "r²SCAN+rVV10", "starting_structure": "a measured one from the Crystallography Open Database"}, "values": {"trapping_energy_eV": null}, "ground_state": {"method": "r²SCAN+rVV10", "program": "our DFT code", "energy_above_hull_meV_per_atom": 0, "magnetic_order": "none"}, "notes_on_the_results": {"notes": ["The supercell has 54 atoms, and its images lie 12.8 Å apart. In that cell, at one mean-value k-point, away from Γ, VASP relaxed four starting distortions with PBEsol, in which none gave a state that counts as trapped, and then the likeliest of them with r²SCAN+rVV10. In r²SCAN+rVV10, at that k-point, the undistorted cell's highest filled orbital is 75% on Sb and 25% on Ba, counting only what lies within spheres about the atoms. The hole's level is the energy of the highest filled orbital of the distorted, neutral cell.", "Self-trapping energy: not settled, since from one starting structure its level reached the other band edge, which a semilocal gap puts too near, and the method can't follow it there.", "No starting structure that finished left the hole localised.", "The remaining notes are on the crystal's structure and ground state.", "In r²SCAN+rVV10, a gap as narrow as this crystal's is often half the real one, or less."]}, "run_times": {"this_property": ["Our DFT code, r²SCAN single point, 2 runs (18 atoms): 23 s (3×3×3 k-mesh) and 34 s (72 k-points) on 4 vCPUs (Intel Xeon).", "Our DFT code, r²SCAN single point with band energies, 2 runs (18 atoms, 36 k-points): 17 s (bands at 52 k-points) and 17 s (bands at 46 k-points) on 16 vCPUs (AMD EPYC).", "Our DFT code, r²SCAN single point with band energies, 2 runs (18 atoms, 36 k-points): 26 s (bands at 7 k-points) and 2.1 min (bands at 33 k-points) on 4 vCPUs (Intel Xeon).", "Our DFT code, r²SCAN DFPT Γ-point phonons, permittivity and Born charges with their ground state (18 atoms, 36 k-points, further k-points of its own for the field's response): 2.6 min on 16 vCPUs (AMD EPYC).", "pydefect, finite-size charge corrections: 2 s on 4 vCPUs (AMD EPYC)."]}}